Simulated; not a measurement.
{"material": "NiAl(110) on Ta₂O₅(100) (B-type pentoxide structure)", "family": "metal films on ceramics with which they would react", "design": {"metal": "NiAl(110)", "substrate": "Ta2O5(100)"}, "interface": "NiAl(110) on Ta₂O₅(100) (B-type pentoxide structure)", "metal_structure": "caesium chloride", "model": "A clean film on a clean face, at 0 K. It is strained to a common cell with at least six of its atoms to a layer, and never to a smaller one or a multiple of that, even where the two lattices match, so it usually meets the face at many different sites. The work of adhesion is the work to part them, or twice the metal's surface energy if that is less. The contact angle follows from it by the Young–Dupré equation.", "method": "r²SCAN+rVV10 with PAW at 450 eV, in the DFT code. The learned potential PET-MAD searched for the face's reconstruction and the film's placing, and DFT relaxed the lowest that it found, with the ceramic's lower half held and the film's outer layers rigid. There is no dipole correction. Each material's crystal and surface energy, and an insulator's band edges, were calculated once beforehand, and aren't among this design's timed runs.", "check_against_measurements": {"summary": "This method failed its check. On 45 pairs that would react, changes in the work of adhesion were 1.3 J/m² from those of liquid drops, mostly read at second hand, where 0.45 was allowed and predicting none gives 0.94. Under half of the large changes had the right sign. The drops' works were divided by 0.78, for temperature. A real drop lies on the products of its reaction, while this film lies on the unreacted crystal. The angle was not scored, and the height and any barrier are unchecked.", "properties": {}}, "warnings": ["A barrier below about 1 eV may be no barrier at all, since r²SCAN's Fermi level stops near its own conduction edge, which lies up to 0.8 eV below HSE06's.", "There is no Hubbard U, and no spin unless the metal is a magnet, so electrons that pass to the oxide's cations are poorly described.", "The film is perfectly ordered, and none of its elements is let gather at a face. Its contact angle is only formal."], "work_of_adhesion_J_per_m2": 0.84, "work_to_part_J_per_m2": 0.84, "work_to_part_before_sides_relax_J_per_m2": 1.51, "work_to_part_by_PET_MAD_J_per_m2": 0.43, "given_back_as_sides_relax_J_per_m2": {"film": 0.15, "ceramic": 0.53}, "contact_angle_degrees": 125, "metal_surface_energy_J_per_m2": 2.0, "ceramic_surface_energy_mean_of_both_faces_J_per_m2": 1.26, "first_layer_above_highest_ceramic_atom_angstrom": 1.93, "first_layer_to_nearest_ceramic_atom": {"Al–O": {"least_angstrom": 1.87, "mean_angstrom": 2.4, "film_atoms": 7, "film_atoms_near_the_least": 4, "near_means_within_angstrom": 0.35}, "Al–Ta": {"least_angstrom": 3.05, "mean_angstrom": 3.18, "film_atoms": 7, "film_atoms_near_the_least": 7, "near_means_within_angstrom": 0.35}, "Ni–O": {"least_angstrom": 2.01, "mean_angstrom": 2.78, "film_atoms": 7, "film_atoms_near_the_least": 1, "near_means_within_angstrom": 0.35}, "Ni–Ta": {"least_angstrom": 3.04, "mean_angstrom": 3.24, "film_atoms": 7, "film_atoms_near_the_least": 6, "near_means_within_angstrom": 0.35}}, "in_the_top_angstrom_of_a_cell_of_the_bare_face": "4 O and 2 Ta", "area_angstrom2": 80.1, "film_principal_strains": [0.0493, -0.0551], "angle_as_laid_between_film_shortest_in_plane_bond_and_face_shortest_repeat_degrees": 0.0, "k_mesh": [5, 2, 1], "electron_barrier_with_HSE06_edges_eV": 0.65, "ceramic_HSE06_gap_on_its_mesh_eV": 4.79, "barrier_range_over_the_middle_atoms_eV": 0.24, "barrier_definition": "The bulk's HSE06 conduction edge, lined up on the electrostatic potential at the slab's middle atoms, less the slab's r²SCAN+rVV10 Fermi level. The range is the span of those atoms' line-ups. That span is between single sites of a thin, relaxed slab, and isn't the mean's error. In 173 test designs the innermost atoms alone moved the mean by at most about 0.25 eV.", "bulk_HSE06_and_r2SCAN_edges_seconds_on_16_CPUs": 100, "crystals": ["Ta₂O₅ is indexed in C2/c, with a = 12.782 Å, b = 4.846 Å, c = 5.512 Å, β = 104.2°, as DFT relaxed it. It started from the Crystallography Open Database's entry 1528678, of Nb2O5, which PET-MAD relaxed first.", "NiAl is indexed in Pm-3m, with a = 2.857 Å, as DFT relaxed it. It started from the Crystallography Open Database's entry 9008802, which PET-MAD relaxed first."], "structure_relaxed_by_PET_MAD": {"cell_angstrom": [[4.846, 0.0, 0.0], [0.0, 16.537, 0.0], [0.0, 0.0, 30.703]], "elements": ["O", "O", "O", "O", "O", "O", "Ta", "Ta", "Ta", "Ta", "Ta", "Ta", "O", "O", "O", "O", "O", "O", "O", "O", "O", "O", "O", "O", "O", "O", "O", "O", "O", "O", "Ta", "Ta", "Ta", "Ta", "Ta", "Ta", "O", "O", "O", "O", "O", "O", "O", "O", "O", "O", "O", "O", "Ta", "Ta", "Ta", "Ta", "Ta", "Ta", "O", "O", "O", "O", "O", "O", "O", "O", "O", "O", "O", "O", "O", "O", "O", "O", "O", "O", "Ta", "Ta", "Ta", "Ta", "Ta", "Ta", "O", "O", "O", "O", "O", "O", "Al", "Al", "Al", "Al", "Al", "Al", "Al", "Ni", "Ni", "Ni", "Ni", "Ni", "Ni", "Ni", "Al", "Al", "Al", "Al", "Al", "Al", "Al", "Ni", "Ni", "Ni", "Ni", "Ni", "Ni", "Ni", "Al", "Al", "Al", "Al", "Al", "Al", "Al", "Ni", "Ni", "Ni", "Ni", "Ni", "Ni", "Ni", "Al", "Al", "Al", "Al", "Al", "Al", "Al", "Ni", "Ni", "Ni", "Ni", "Ni", "Ni", "Ni"], "positions_angstrom": [[0.146, 0.429, 5.5], [0.146, 5.942, 5.5], [0.146, 11.454, 5.5], [4.702, 3.185, 5.5], [4.702, 8.697, 5.5], [4.702, 14.21, 5.5], [1.08, 4.433, 6.303], [1.08, 9.945, 6.303], [1.08, 15.458, 6.303], [3.768, 1.677, 6.302], [3.768, 7.189, 6.302], [3.768, 12.701, 6.302], [2.29, 2.927, 6.341], [2.29, 8.439, 6.341], [2.29, 13.951, 6.341], [2.558, 5.682, 6.339], [2.558, 11.194, 6.339], [2.558, 0.17, 6.339], [0.487, 4.53, 8.094], [0.487, 10.042, 8.094], [0.487, 15.554, 8.094], [4.358, 1.773, 8.094], [4.358, 7.285, 8.094], [4.358, 12.797, 8.094], [2.701, 3.645, 9.439], [2.701, 9.157, 9.439], [2.701, 14.669, 9.439], [2.145, 0.889, 9.439], [2.145, 6.401, 9.439], [2.145, 11.913, 9.439], [3.649, 2.117, 9.828], [3.649, 7.629, 9.828], [3.649, 13.141, 9.828], [1.196, 4.873, 9.827], [1.196, 10.385, 9.827], [1.196, 15.897, 9.827], [4.496, 0.32, 10.637], [4.496, 5.832, 10.637], [4.496, 11.344, 10.637], [0.35, 3.076, 10.637], [0.35, 8.588, 10.637], [0.35, 14.1, 10.637], [2.771, 1.993, 11.776], [2.771, 7.514, 11.777], [2.77, 13.026, 11.786], [2.084, 4.755, 11.778], [2.076, 10.278, 11.779], [2.076, 15.778, 11.784], [3.638, 0.179, 12.518], [3.642, 5.703, 12.517], [3.626, 11.224, 12.549], [1.208, 2.938, 12.514], [1.208, 8.468, 12.512], [1.213, 13.969, 12.539], [4.583, 4.192, 12.977], [4.562, 9.702, 12.972], [4.571, 15.201, 12.977], [0.276, 1.425, 12.973], [0.28, 6.951, 12.966], [0.278, 12.451, 12.978], [1.974, 3.25, 14.294], [1.953, 8.882, 14.288], [1.925, 14.304, 14.34], [2.937, 0.504, 14.318], [2.901, 6.081, 14.303], [2.916, 11.603, 14.348], [0.175, 4.885, 15.874], [-0.106, 10.248, 15.95], [0.321, 16.045, 15.944], [4.636, 2.242, 15.927], [4.903, 7.509, 15.884], [4.755, 13.155, 16.007], [1.344, 3.39, 16.03], [1.266, 8.914, 16.009], [1.342, 14.432, 16.103], [3.64, 0.653, 16.028], [3.578, 6.114, 16.028], [3.512, 11.695, 16.116], [2.189, 1.722, 16.915], [2.54, 7.654, 16.929], [2.327, 12.988, 16.986], [2.612, 4.622, 16.818], [2.233, 10.385, 17.038], [2.805, 15.57, 16.943], [4.21, 5.922, 19.224], [5.41, 3.534, 19.211], [7.618, 8.13, 18.797], [4.829, 13.002, 19.095], [6.282, 10.597, 18.802], [3.386, 15.405, 18.767], [6.825, 17.824, 18.779], [6.585, 5.858, 19.238], [3.026, 3.602, 19.202], [5.177, 8.31, 19.22], [7.25, 13.013, 19.051], [3.908, 10.62, 19.17], [5.76, 15.382, 19.194], [4.431, 17.689, 19.22], [5.886, 7.1, 21.151], [7.241, 4.725, 21.185], [4.53, 9.482, 21.173], [6.529, 14.163, 21.101], [3.123, 11.837, 21.09], [5.124, 16.531, 21.176], [3.749, 18.907, 21.142], [4.817, 4.728, 21.234], [6.184, 18.856, 21.15], [3.452, 7.138, 21.16], [5.569, 11.814, 21.116], [6.967, 9.468, 20.979], [4.083, 14.193, 21.109], [7.536, 16.53, 20.996], [4.137, 5.916, 23.183], [5.522, 3.554, 23.183], [7.598, 8.279, 23.183], [4.83, 13.004, 23.183], [6.214, 10.641, 23.183], [3.445, 15.366, 23.183], [6.906, 17.728, 23.183], [6.56, 5.916, 23.183], [3.099, 3.554, 23.183], [5.176, 8.279, 23.183], [7.252, 13.004, 23.183], [3.791, 10.641, 23.183], [5.868, 15.366, 23.183], [4.483, 17.728, 23.183], [5.868, 7.098, 25.203], [7.252, 4.735, 25.203], [4.483, 9.46, 25.203], [6.56, 14.185, 25.203], [3.099, 11.822, 25.203], [5.176, 16.547, 25.203], [3.791, 18.91, 25.203], [4.83, 4.735, 25.203], [6.214, 18.91, 25.203], [3.445, 7.098, 25.203], [5.522, 11.822, 25.203], [6.906, 9.46, 25.203], [4.137, 14.185, 25.203], [7.598, 16.547, 25.203]]}, "structure_relaxed_by_DFT": {"cell_angstrom": [[4.846, 0.0, 0.0], [0.0, 16.537, 0.0], [0.0, 0.0, 30.703]], "elements": ["O", "O", "O", "O", "O", "O", "Ta", "Ta", "Ta", "Ta", "Ta", "Ta", "O", "O", "O", "O", "O", "O", "O", "O", "O", "O", "O", "O", "O", "O", "O", "O", "O", "O", "Ta", "Ta", "Ta", "Ta", "Ta", "Ta", "O", "O", "O", "O", "O", "O", "O", "O", "O", "O", "O", "O", "Ta", "Ta", "Ta", "Ta", "Ta", "Ta", "O", "O", "O", "O", "O", "O", "O", "O", "O", "O", "O", "O", "O", "O", "O", "O", "O", "O", "Ta", "Ta", "Ta", "Ta", "Ta", "Ta", "O", "O", "O", "O", "O", "O", "Al", "Al", "Al", "Al", "Al", "Al", "Al", "Ni", "Ni", "Ni", "Ni", "Ni", "Ni", "Ni", "Al", "Al", "Al", "Al", "Al", "Al", "Al", "Ni", "Ni", "Ni", "Ni", "Ni", "Ni", "Ni", "Al", "Al", "Al", "Al", "Al", "Al", "Al", "Ni", "Ni", "Ni", "Ni", "Ni", "Ni", "Ni", "Al", "Al", "Al", "Al", "Al", "Al", "Al", "Ni", "Ni", "Ni", "Ni", "Ni", "Ni", "Ni"], "positions_angstrom": [[0.146, 0.429, 5.5], [0.146, 5.942, 5.5], [0.146, 11.454, 5.5], [4.702, 3.185, 5.5], [4.702, 8.697, 5.5], [4.702, 14.21, 5.5], [1.08, 4.433, 6.303], [1.08, 9.945, 6.303], [1.08, 15.458, 6.303], [3.768, 1.677, 6.302], [3.768, 7.189, 6.302], [3.768, 12.701, 6.302], [2.29, 2.927, 6.341], [2.29, 8.439, 6.341], [2.29, 13.951, 6.341], [2.558, 5.682, 6.339], [2.558, 11.194, 6.339], [2.558, 0.17, 6.339], [0.487, 4.53, 8.094], [0.487, 10.042, 8.094], [0.487, 15.554, 8.094], [4.358, 1.773, 8.094], [4.358, 7.285, 8.094], [4.358, 12.797, 8.094], [2.701, 3.645, 9.439], [2.701, 9.157, 9.439], [2.701, 14.669, 9.439], [2.145, 0.889, 9.439], [2.145, 6.401, 9.439], [2.145, 11.913, 9.439], [3.649, 2.117, 9.828], [3.649, 7.629, 9.828], [3.649, 13.141, 9.828], [1.196, 4.873, 9.827], [1.196, 10.385, 9.827], [1.196, 15.897, 9.827], [4.496, 0.32, 10.637], [4.496, 5.832, 10.637], [4.496, 11.344, 10.637], [0.35, 3.076, 10.637], [0.35, 8.588, 10.637], [0.35, 14.1, 10.637], [2.771, 2.0, 11.745], [2.776, 7.521, 11.745], [2.77, 13.032, 11.76], [2.086, 4.765, 11.751], [2.079, 10.287, 11.745], [2.07, 15.786, 11.755], [3.612, 0.202, 12.56], [3.625, 5.727, 12.556], [3.609, 11.248, 12.589], [1.221, 2.956, 12.541], [1.226, 8.492, 12.527], [1.224, 13.991, 12.567], [4.594, 4.213, 12.964], [4.576, 9.72, 12.947], [4.568, 15.212, 12.948], [0.27, 1.437, 12.945], [0.281, 6.966, 12.94], [0.272, 12.464, 12.968], [2.006, 3.226, 14.26], [2.01, 8.885, 14.24], [1.933, 14.318, 14.312], [2.935, 0.499, 14.314], [2.906, 6.077, 14.304], [2.906, 11.593, 14.336], [0.314, 4.967, 15.824], [-0.103, 10.251, 15.782], [0.369, 16.094, 15.781], [4.618, 2.322, 15.756], [4.934, 7.519, 15.708], [4.75, 13.182, 15.998], [1.376, 3.419, 16.034], [1.243, 8.938, 15.959], [1.343, 14.488, 16.118], [3.738, 0.718, 16.034], [3.657, 6.131, 16.046], [3.556, 11.717, 16.143], [2.139, 1.676, 16.799], [2.587, 7.684, 16.812], [2.297, 12.973, 16.909], [2.792, 4.516, 16.692], [2.218, 10.394, 16.968], [2.874, 15.529, 16.82], [4.199, 5.919, 19.039], [5.375, 3.513, 19.005], [7.634, 8.132, 18.637], [4.83, 13.004, 18.918], [6.271, 10.599, 18.673], [3.383, 15.395, 18.617], [6.782, 17.787, 18.616], [6.575, 5.866, 19.082], [2.979, 3.587, 19.018], [5.195, 8.3, 19.017], [7.252, 13.013, 18.915], [3.916, 10.662, 18.976], [5.75, 15.342, 19.01], [4.388, 17.666, 19.007], [5.884, 7.104, 20.974], [7.214, 4.707, 21.002], [4.555, 9.482, 20.972], [6.509, 14.159, 20.935], [3.138, 11.83, 20.923], [5.084, 16.517, 20.98], [3.711, 18.883, 20.948], [4.787, 4.704, 21.03], [6.136, 18.816, 20.934], [3.456, 7.148, 20.958], [5.588, 11.814, 20.924], [6.999, 9.478, 20.775], [4.061, 14.19, 20.911], [7.491, 16.504, 20.798], [4.14, 5.916, 22.992], [5.525, 3.554, 22.992], [7.602, 8.278, 22.992], [4.832, 13.003, 22.992], [6.217, 10.641, 22.992], [3.448, 15.365, 22.992], [6.909, 17.728, 22.992], [6.563, 5.916, 22.992], [3.102, 3.554, 22.992], [5.179, 8.278, 22.992], [7.255, 13.003, 22.992], [3.794, 10.641, 22.992], [5.871, 15.365, 22.992], [4.486, 17.728, 22.992], [5.871, 7.097, 25.012], [7.255, 4.735, 25.012], [4.486, 9.46, 25.012], [6.563, 14.184, 25.012], [3.102, 11.822, 25.012], [5.179, 16.547, 25.012], [3.794, 18.909, 25.012], [4.832, 4.735, 25.012], [6.217, 18.909, 25.012], [3.448, 7.097, 25.012], [5.525, 11.822, 25.012], [6.909, 9.46, 25.012], [4.14, 14.184, 25.012], [7.602, 16.547, 25.012]]}, "notes_on_the_results": {"warnings": ["By PET-MAD's energies of known phases, these two would react, by 0.22 eV an atom. This is their contact before any new phase has grown."]}, "run_times": ["search of a film's placings with PET-MAD (140 atoms): 81 s on 16 vCPUs (Intel Xeon).", "r²SCAN+rVV10 relaxation of a slab, 5 runs (56 to 140 atoms): 61 to 681 s each on 16 vCPUs (AMD EPYC, Intel Xeon).", "r²SCAN+rVV10 levels of a slab (140 atoms): 176 s on 16 vCPUs (Intel Xeon)."]}